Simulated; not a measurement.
{"material": "A free film of monoclinic (P2₁/c) Hf0.5Zr0.5O2 with (001) faces, 6 layers of cations thick, in a 2×1 cell, at its crystal's own lattice, bare, doped with 1 × (1 Ca for Hf and 1 O vacancy) in the cell", "series": ["A free film of Hf0.5Zr0.5O2, 6 layers of cations thick, with 4 in each, at its crystal's own lattice, doped with 1 × (1 Ca for Hf and 1 O vacancy) in the cell. What changes is the phase and its face.", "A free film of monoclinic (P2₁/c) Hf0.5Zr0.5O2 with (001) faces, 6 layers of cations thick, in a 2×1 cell, at its crystal's own lattice, bare, doped with 1 × (a dopant's neutral group) in the cell. What changes is the dopant.", "A free film of a compound in the phase monoclinic (P2₁/c) with (001) faces, 6 layers of cations thick, in a 2×1 cell, at its crystal's own lattice, bare, doped with 1 × (1 Ca for the host's cation and 1 O vacancy) in the cell. What changes is the compound."], "method": "Plane-wave PAW DFT in VASP 6.6.1, with static nuclei and a 600 eV cutoff, on a neutral periodic film of Zr12Hf11CaO47 with 14 Å of vacuum and a dipole correction. It was cut from the crystal's r²SCAN+rVV10 structure (indexed on a cell of 5.109, 5.208 and 5.269 Å at 90.0°, 99.2° and 90.0°), with a face of 10.217 × 5.208 Å at 90.0°. Hf and Zr fill alternate planes, which cross the film. Energies are on a 1×2 k-mesh that is shifted off Γ. Levels are on a 1×2 one with Γ, which can miss a band's edge, and so are HSE06's energies, as differences from r²SCAN+rVV10's. One-shot HSE06 is HSE06's energy and levels on r²SCAN+rVV10's orbitals, without self-consistency. There is no vibrational energy, substrate or electrode. The cell has 24 cation sites, 4 in each layer, so the dopants aren't dilute. At each depth the learned potential PET-MAD, with an electrostatic term of ours, searched their sites and surroundings, from the undoped film's r²SCAN+rVV10 structure. The dopants stay in the named layers of cations, or for an anion beside them, and anything that only balances their charge may lie about a layer further. The middle is only 2 layers under a face's, so it isn't the bulk. It is both central layers, which dopants may share, so the sign of the vacuum's step there can depend on which the search took. A dopant may also take a Zr's place, and that Zr then takes a nearby Hf's in its layer. r²SCAN+rVV10 relaxed the lowest few, with every atom free and steps from PET-MAD, and the other functionals' values are single points on the lowest that keeps the phase, or failing that the lowest. For the solution energy the undoped film takes up 1 cation of rock-salt CaO and gives off 1 cation of monoclinic HfO2. By our own mark, a doped film keeps its phase if the bonds of the half of its cations that lie furthest from the dopants are, as vectors, within 0.16 Å of the undoped film's on average.", "known_errors": ["r²SCAN+rVV10's segregation energies, against 4 estimated from annealed surfaces (Y in ZrO2 and Al2O3, Ca in MgO and Mg in Al2O3): 143% off on average (our mark is 50%), and 3 are too large in size; 4 of 4 have the right sign. This missed our marks. Their trends across dopants, and the solution energies, are unchecked.", "The crystals' ionisation energies in HSE06, one-shot or self-consistent, against 9 from photoemission on oxides and GaN: 7% off on average (our mark is 10%), and 3 are too large in size; the changes between them are 71% off (mark 50%), and 24 of 27 go the right way. This missed our marks.", "A search with twice the effort, from another seed, found a lower form, by over 0.05 eV a cell, in 3 of 35 of the dopants' depths that keep their phase. The largest gain was 1.05 eV a cell, or 70% of their mean solution energy.", "In PBEsol, Quantum ESPRESSO's energies for each area differ from VASP's by 1.1% on average, in 82 of our bare films.", "On average over the 306 of our bare Hf0.5Zr0.5O2 films that had both, one-shot HSE06 differs from self-consistent HSE06 by 0.2% in the energy for each area, +0.05 eV (+0.6%) in the ionisation energy and +0.13 eV (+2.4%) in the gap.", "A dopant's own empty level may be further off. One-shot gaps are wider than self-consistent ones by 10% in TiO2, 32% in CeO2, and within 5% of them in our other compounds that had both.", "A doped film often has several nearly tied forms, and which is lowest can change the vacuum's step by 1 eV, or as much as its whole size."], "doubts": ["Some of these results are doubtful; see the notes after them."], "thickness_at_the_crystal's_density_nm": 1.56, "segregation_energy_eV_per_Ca": {"about": "The film's energy with the dopants there, over that with them in its middle.", "in the top layer": {"r²SCAN+rVV10": -2.021, "r²SCAN": -1.94, "PBEsol": -1.991, "LDA": -2.226, "one-shot HSE06": -1.959, "methods_agree_on_the_sign": "yes"}, "in the second layer": {"r²SCAN+rVV10": -0.731, "r²SCAN": -0.83, "PBEsol": -0.908, "LDA": -0.793, "one-shot HSE06": -1.048, "methods_agree_on_the_sign": "yes"}}, "about_the_edges": "Against the vacuum beside each face. The film's own edges are its last filled and first empty levels, wherever in the film they lie.", "the_undoped_film's_own_edges_eV": {"r²SCAN+rVV10": {"top": {"ionisation_energy": 7.33, "electron_affinity": 3.25}, "bottom": {"ionisation_energy": 7.81, "electron_affinity": 3.73}, "gap": 4.08}, "one-shot HSE06": {"top": {"ionisation_energy": 8.1, "electron_affinity": 2.8}, "bottom": {"ionisation_energy": 8.58, "electron_affinity": 3.28}, "gap": 5.3}}, "about_the_sites": "Coordinations are Hoppe's effective ones, with their weighted bond lengths, and charges are Bader's. A vacancy's place is the undoped film's O site that is left over when the others are paired with the doped film's anions. Those often move so that two or more sites share the vacancy, and another of them, a few Å away, could then as well have been given.", "with_the_dopants": {"in the top layer": {"search": "PET-MAD relaxed 582 starts, of which 0 left the phase, and r²SCAN+rVV10 relaxed 1. Of PET-MAD's starts, 10 came from the forms that like dopants or hosts take.", "r²SCAN+rVV10_change_in_the_bonds_far_from_them_A": 0.02, "that_change_in_each_layer_from_the_top_A": [0.7, 0.17, 0.06, 0.02, 0.01, 0.01], "solution_energy_eV_per_Ca": {"r²SCAN+rVV10": -0.921, "r²SCAN": -0.826, "PBEsol": -0.959, "LDA": -1.209, "one-shot HSE06": -0.818, "methods_agree_on_the_sign": "yes"}, "change_from_the_undoped_film_in_the_top's_vacuum_over_the_bottom's_eV": {"r²SCAN": -0.96, "PBEsol": -0.93, "LDA": -0.91}, "the_film's_own_edges_eV": {"r²SCAN+rVV10": {"top": {"ionisation_energy": 6.57, "electron_affinity": 2.4}, "bottom": {"ionisation_energy": 8.0, "electron_affinity": 3.83}, "gap": 4.17}, "one-shot HSE06": {"top": {"ionisation_energy": 7.34, "electron_affinity": 2.14}, "bottom": {"ionisation_energy": 8.77, "electron_affinity": 3.57}, "gap": 5.21}}, "r²SCAN+rVV10_sites": [{"what": "Ca", "depth_under_the_top_layer_A": -0.01, "coordination": 4.0, "bond_A": 2.29, "bader_charge_e": 1.6}, {"what": "O vacancy", "depth_under_the_top_layer_A": -1.15, "distances_to_those_before_A": [2.88]}]}, "in the second layer": {"search": "PET-MAD relaxed 609 starts, of which 2 left the phase, and r²SCAN+rVV10 relaxed 7. Of PET-MAD's starts, 23 came from the forms that like dopants or hosts take. The others ended +0.14, +0.34, +0.39, +0.72, +0.76 and +0.84 eV from this one.", "r²SCAN+rVV10_change_in_the_bonds_far_from_them_A": 0.04, "that_change_in_each_layer_from_the_top_A": [0.91, 0.52, 0.12, 0.05, 0.03, 0.03], "solution_energy_eV_per_Ca": {"r²SCAN+rVV10": 0.369, "r²SCAN": 0.285, "PBEsol": 0.124, "LDA": 0.224, "one-shot HSE06": 0.093, "methods_agree_on_the_sign": "yes"}, "change_from_the_undoped_film_in_the_top's_vacuum_over_the_bottom's_eV": {"r²SCAN+rVV10": 0.02, "r²SCAN": 0.03, "PBEsol": 0.02, "LDA": 0.03}, "the_film's_own_edges_eV": {"r²SCAN+rVV10": {"top": {"ionisation_energy": 7.67, "electron_affinity": 3.48}, "bottom": {"ionisation_energy": 8.12, "electron_affinity": 3.93}, "gap": 4.19}, "one-shot HSE06": {"top": {"ionisation_energy": 8.42, "electron_affinity": 3.03}, "bottom": {"ionisation_energy": 8.87, "electron_affinity": 3.48}, "gap": 5.39}}, "r²SCAN+rVV10_sites": [{"what": "Ca", "depth_under_the_top_layer_A": 2.25, "coordination": 6.2, "bond_A": 2.361, "bader_charge_e": 1.63}, {"what": "O vacancy", "depth_under_the_top_layer_A": 1.05, "distances_to_those_before_A": [4.13]}]}, "in the middle": {"search": "PET-MAD relaxed 709 starts, of which 95 left the phase, and r²SCAN+rVV10 relaxed 3. Of PET-MAD's starts, 19 came from the forms that like dopants or hosts take. The others ended +0.00 and +0.35 eV from this one.", "r²SCAN+rVV10_change_in_the_bonds_far_from_them_A": 0.16, "that_change_in_each_layer_from_the_top_A": [0.07, 0.12, 0.27, 0.44, 0.32, 0.25], "solution_energy_eV_per_Ca": {"r²SCAN+rVV10": 1.1, "r²SCAN": 1.114, "PBEsol": 1.033, "LDA": 1.018, "one-shot HSE06": 1.141, "methods_agree_on_the_sign": "yes"}, "change_from_the_undoped_film_in_the_top's_vacuum_over_the_bottom's_eV": {"PBEsol": -0.32, "LDA": -0.32}, "the_film's_own_edges_eV": {"r²SCAN+rVV10": {"top": {"ionisation_energy": 7.28, "electron_affinity": 3.22}, "bottom": {"ionisation_energy": 8.12, "electron_affinity": 4.06}, "gap": 4.06}, "one-shot HSE06": {"top": {"ionisation_energy": 8.05, "electron_affinity": 2.77}, "bottom": {"ionisation_energy": 8.89, "electron_affinity": 3.61}, "gap": 5.27}}, "r²SCAN+rVV10_sites": [{"what": "Ca", "depth_under_the_top_layer_A": 7.82, "coordination": 5.6, "bond_A": 2.265, "bader_charge_e": 1.57}, {"what": "O vacancy", "depth_under_the_top_layer_A": 7.24, "distances_to_those_before_A": [1.98]}]}}, "r²SCAN+rVV10_structure_with_the_dopants_in_the_top_layer": {"cell_A": [[10.217, 0.0, 0.0], [0.0, 5.208, 0.0], [0.0, 0.0, 29.3]], "fractional_positions": {"O": "0.7150 0.6792 0.7618; 0.6009 0.1466 0.7480; 0.9527 0.1964 0.7473; 0.4219 0.6206 0.7158; 0.9224 0.7107 0.7006; 0.2232 0.2429 0.6863; 0.7427 0.2672 0.6777; 0.1884 0.7440 0.6754; 0.6870 0.7746 0.6721; 0.4950 0.2784 0.6608; 0.9960 0.3072 0.6510; 0.4614 0.8151 0.6191; 0.9655 0.8189 0.6124; 0.2761 0.2561 0.5967; 0.7758 0.2695 0.5903; 0.2309 0.7452 0.5862; 0.7300 0.7584 0.5830; 0.5419 0.2008 0.5663; 0.0506 0.1841 0.5645; 0.5068 0.6940 0.5252; 0.0066 0.6849 0.5240; 0.3181 0.2464 0.5059; 0.8184 0.2487 0.5027; 0.2733 0.7584 0.4966; 0.7756 0.7588 0.4932; 0.5858 0.3067 0.4764; 0.0885 0.3105 0.4762; 0.5579 0.8003 0.4327; 0.0523 0.8077 0.4321; 0.3600 0.2532 0.4164; 0.8591 0.2603 0.4148; 0.3170 0.7437 0.4080; 0.8191 0.7557 0.4026; 0.1240 0.2065 0.3879; 0.6229 0.2263 0.3864; 0.1240 0.7382 0.3371; 0.6206 0.7822 0.3342; 0.8922 0.2610 0.3293; 0.3766 0.1834 0.3279; 0.3803 0.6929 0.3232; 0.8762 0.7662 0.3119; 0.1625 0.2888 0.2954; 0.6565 0.3380 0.2933; 0.1066 0.7891 0.2465; 0.3938 0.8484 0.2421; 0.6738 0.8346 0.2404; 0.9036 0.2855 0.2382", "Zr": "0.7889 0.9813 0.7305; 0.0578 0.4389 0.7101; 0.3396 0.5338 0.6466; 0.8377 0.5603 0.6377; 0.3836 0.9592 0.5538; 0.8891 0.9656 0.5499; 0.4270 0.5455 0.4629; 0.9298 0.5417 0.4606; 0.4707 0.9569 0.3731; 0.9753 0.9633 0.3702; 0.0117 0.5171 0.2771; 0.5372 0.6540 0.2729", "Ca": "0.3939 0.0362 0.7200", "Hf": "0.6059 0.4868 0.7180; 0.1296 0.0286 0.6291; 0.6251 0.0580 0.6260; 0.1673 0.4587 0.5388; 0.6679 0.4628 0.5362; 0.2093 0.0425 0.4489; 0.7113 0.0517 0.4468; 0.2565 0.4454 0.3588; 0.7441 0.4816 0.3568; 0.2508 0.9350 0.2844; 0.7881 0.0711 0.2740"}}, "notes_on_the_results": {"doubts": ["With the host's own atoms put back, the film with the dopants in the second layer relaxes in PET-MAD to 0.70 eV over the undoped film, so its values probably include a lasting rearrangement of the host."]}, "run_times": ["a crystal's r²SCAN+rVV10 relaxation in VASP, with steps from PET-MAD, 7 runs (12 to 24 atoms): 246 to 776 s each on 16 vCPUs (AMD EPYC, Intel Xeon).", "a search of the faces with the learned potential PET-MAD, 4 runs (36 to 72 atoms): 219 to 600 s each on 16 vCPUs (AMD EPYC, Intel Xeon).", "a film's r²SCAN+rVV10 relaxation in VASP, with steps from PET-MAD, 15 runs (36 to 72 atoms): 416 to 2,985 s each on 16 vCPUs (AMD EPYC, Intel Xeon).", "a search of the dopants' sites with the learned potential PET-MAD, 12 runs (71 atoms): 190 to 402 s each on 32 vCPUs (AMD EPYC, Intel Xeon).", "a search of the dopants' sites with the learned potential PET-MAD, 13 runs (71 atoms): 17 to 149 s each on 8 vCPUs (AMD EPYC, Intel Xeon).", "a film's single points in VASP, in r²SCAN+rVV10, r²SCAN, PBEsol and the LDA, with Bader's charges by critic2, 4 runs (71 to 72 atoms): 1,129 to 2,049 s each on 16 vCPUs (AMD EPYC).", "a film's one-shot HSE06 single point in VASP, after one in r²SCAN+rVV10, 4 runs (71 to 72 atoms): 554 to 1,509 s each on 16 vCPUs (AMD EPYC, Intel Xeon).", "a crystal's single points in VASP, in r²SCAN+rVV10, r²SCAN, PBEsol and the LDA, with Bader's charges by critic2, 2 runs (2 to 24 atoms): 56 to 379 s each on 8 vCPUs (AMD EPYC).", "a crystal's one-shot HSE06 single point in VASP, after one in r²SCAN+rVV10 (24 atoms): 148 s on 16 vCPUs (AMD EPYC).", "a crystal's r²SCAN+rVV10 relaxation in VASP, with steps from PET-MAD (2 atoms): 96 s on 8 vCPUs (AMD EPYC).", "a crystal's one-shot HSE06 single point in VASP, after one in r²SCAN+rVV10, 2 runs (2 to 12 atoms): 34 to 135 s each on 8 vCPUs (AMD EPYC).", "a crystal's single points in VASP, in r²SCAN+rVV10, r²SCAN, PBEsol and the LDA, with Bader's charges by critic2 (12 atoms): 176 s on 16 vCPUs (AMD EPYC)."]}